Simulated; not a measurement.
{"formula": "K2Tl3NpO6", "space_group": "C2/m", "property": "refractive index and optical absorption", "method": {"name": "r²SCAN by independent particles, moved to HSE06's gap, without excitons, local fields, phonons or spin–orbit coupling", "program": "dft", "known_error": "In our tests on 54 crystals with direct gaps over 1.2 eV, it missed the refractive index measured below the gap by 3% on average, while Abbe numbers were about a quarter too high, and absorption near the edge was often only half the measured."}, "notes": ["The onsets share the error of HSE06's gap. In our three tests on gaps that end in an empty f level, HSE06 without spin–orbit coupling lay 0 to 1.1 eV above the measured optical gap.", "The remaining notes are on the crystal's structure and ground state.", "Where empty 5f levels set the gap, that in r²SCAN can be far narrower than a hybrid functional's, and we haven't tested it against measurement.", "With spin–orbit coupling a gap in r²SCAN is usually too narrow, so it needn't be nearer the real one than the gap without."], "caution": "Some of these results are doubtful; see the notes after them.", "values": {"refractive_index_at_long_wavelengths": 2.18, "electronic_permittivity": 4.75, "refractive_index_at_589_nm": 2.29, "refractive_index_at_589_nm_by_polarisation": {"at 5° from a": 2.25, "along b": 2.29, "nearly perpendicular to the ab plane": 2.32}, "birefringence_at_long_wavelengths": 0.069, "birefringence_at_589_nm": 0.074, "abbe_number": null, "onset_of_direct_absorption_at_1_per_μm_eV": 3.14, "onset_above_band_gap_eV": 0.97, "onset_of_direct_absorption_at_10_per_μm_eV": 3.69, "direct_absorption_at_589_nm_per_μm": 0, "efficiency_of_an_ideal_solar_cell_0.5_μm_thick_by_direct_absorption_percent": 4.1}, "structure": {"cell": {"a": 6.567, "b": 11.455, "c": 6.408, "beta": 107.65}, "sites": [["K", "4g", 0, 0.1684, 0], ["Tl", "2c", 0, 0, 0.5], ["Tl", "4h", 0, 0.3428, 0.5], ["Np", "2b", 0, 0.5, 0], ["O", "4i", 0.3203, 0, 0.2348], ["O", "8j", 0.1878, 0.379, 0.173]], "relaxed_in": "r²SCAN", "starting_structure": "a calculated one from the Alexandria database"}, "ground_state": {"method": "r²SCAN", "program": "dft", "energy_above_hull_meV_per_atom": 59, "magnetic_order": "none"}, "notes_on_the_results": {"notes": ["Every transition is moved up by 1.33 eV, which makes the least direct gap 2.19 eV, as in HSE06. The band gap in HSE06 is 2.17 eV, and without phonons nothing is absorbed between the two.", "The transition across r²SCAN's least direct gap, at Γ, is forbidden or nearly so: its Kane energy 2|p|²/m is under 0.01 eV. The first transition at that point whose mean Kane energy is 1 eV or more lies 2.78 eV higher.", "Direct absorption that is under 1 per μm, but can still matter in a thick piece, begins at the least direct gap of 2.19 eV.", "Some polarisation reaches 1 per μm at 3.04 eV, and at 3.21 eV all of them do, a spread of 0.16 eV. The first polarisation lies at 50° from c and the last along b, 90° apart.", "Up to 9 eV, the mean ε₂, smoothed by 0.1 eV, has peaks of 5.0 at 4.4 eV, 5.3 at 5.8 eV and 5.5 at 7.3 eV.", "The mean index rises by 0.0933 from 656 to 486 nm, for an Abbe number of 13.8, which doesn't count, since the crystal absorbs at or near those wavelengths.", "Sunlight (AM1.5G) offers 11.2 mA/cm² above the band gap of 2.17 eV, of which a film 500 nm thick on a mirror, with no reflection at its front, absorbs 2.5. With only the radiative loss of a perfect absorber with that gap, a film's efficiency would be 4.1%. That is as uncertain as the absorption near the edge.", "The shift exceeds the gap that it corrects, so the strength of the absorption near the edge is uncertain. With an empty 5f shell, the real absorption can begin far under HSE06's gap. UO₃'s begins about 1 eV under it (Wei et al., Chem. Sci. 16, 6744, 2025), and uranyl salts absorb from 2.5 eV (Skrodzki et al., Sci. Rep. 8, 11629, 2018), though our HSE06 gives UO₂F₂ a gap of 5.0 eV. If p, d or f levels of Tl and Np form a band edge, spin–orbit coupling mixes them, which can brighten a weak or forbidden transition, though not one that parity forbids, and can shrink the spread between polarisations. r²SCAN misplaces the f levels of Np, so the transitions from or to them are unreliable.", "Spin–orbit coupling, which is left out, narrows the least direct gap by 0.23 eV, and may move the onsets by as much. The absorption at 589 nm could then be much stronger."]}, "run_times": {"this_property": ["HSE06 single point with band energies (12 atoms, 80 k-points, bands at 4 k-points): 1.7 min on 16 vCPUs (AMD EPYC).", "r²SCAN single point with independent-particle optics, 2 runs (12 atoms, 135 k-points): 49 s (1 k-point for the optics, 30 empty bands) and 14 min (58 empty bands, k·p interpolation between the k-points) on 4 vCPUs (Intel Xeon).", "Together these used 85 vCPU-minutes."]}}